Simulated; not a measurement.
{"formula": "Y3ZnIn3Ge2", "space_group": "P-62m", "property": "orbital make-up of the electronic states", "method": {"name": "r²SCAN, with Löwdin's projections of the states", "program": "our DFT code", "known_error": "In our tests on 61 crystals, our DFT code and VASP agreed within 0.05 eV on a centre and 1 point on a share nine times in ten, but another choice of orbitals often changes a share by 10 to 60% of itself, and typically moves a centre by 0.1 eV, or by 0.3 for an early metal's d and 0.7 for a metal's p."}, "notes": ["Our DFT code projects the states on free atoms' orbitals, made orthogonal by Löwdin's method, and our own script averages over energy, so counts and shares are approximate.", "A shell's centre is the mean energy of the middle 80% of its filled states, over all its element's atoms, and its marks are the means around their 10% and 90% points. Its count includes its share of the bonds, so a formally empty shell has one too.", "In our tests against measurement (in arXiv:1505.05245 and arXiv:2007.11150), r²SCAN put the d states of Zn and Cd 1.6 to 3.2 eV too high.", "Energies are from the Fermi level, and states are counted down to −17 eV. A shell may have gaps between its marks, so its centre is a mean and needn't be a level. Weight in a distant band can pull a mark far out, and the centre too.", "Densities of states are of both spins, and are converged to about 5%, except beside narrow peaks and in dips. Those at the Fermi level are averaged over about 0.1 eV, so beside a steep edge they take in its tail.", "The rest of the states lies in shells that aren't named, such as most elements' outer s, or in no orbital, as between the atoms. Most metals' empty p shells aren't projected on, so their neighbours' counts and shares take in part of that weight.", "The d shell of Y is wide enough to take in part of the neighbours' states, so its weight in the filled states and at the Fermi level can be too high.", "These states are calculated without spin–orbit coupling, which would split In 5p."], "values": {"filled_shells": {"Y 4d": {"electrons_per_atom": 2.2, "centre_eV": -2.44, "lower_mark_eV": -7.2, "upper_mark_eV": -0.3}, "Zn 3d": {"electrons_per_atom": 9.9, "centre_eV": -8.1, "lower_mark_eV": -8.2, "upper_mark_eV": -8.0}, "In 5s": {"electrons_per_atom": 1.1, "centre_eV": -6.16, "lower_mark_eV": -9.6, "upper_mark_eV": -1.8}, "In 5p": {"electrons_per_atom": 2.3, "centre_eV": -3.55, "lower_mark_eV": -8.5, "upper_mark_eV": -0.9}, "Ge 4s": {"electrons_per_atom": 1.3, "centre_eV": -8.89, "lower_mark_eV": -10.2, "upper_mark_eV": -4.2}, "Ge 4p": {"electrons_per_atom": 3.0, "centre_eV": -2.93, "lower_mark_eV": -5.9, "upper_mark_eV": -1.1}}, "states_at_the_fermi_level_per_eV_per_atom": 0.36, "mean_states_per_eV_per_atom_in_ranges_from_the_fermi_level": {"−1.5 to 0 eV": 0.37, "−0.3 to 0 eV": 0.4, "0 to 0.3 eV": 0.39, "0 to 1.5 eV": 0.56}, "shares_at_the_fermi_level_percent": {"Y 4d": 63, "In 5p": 15, "Ge 4p": 12, "In 5s": 3, "Ge 4s": 1, "the rest": 6}, "states_at_the_fermi_level_per_eV_per_atom_of_its_element": {"Y 4d": 0.67, "Zn 3d": 0.013, "In 5s": 0.033, "In 5p": 0.16, "Ge 4s": 0.013, "Ge 4p": 0.19}}, "structure": {"cell": {"a": 7.448, "c": 4.205}, "sites": [["Y", "3f", 0.3996, 0, 0], ["Zn", "1a", 0, 0, 0], ["In", "3g", 0.7509, 0, 0.5], ["Ge", "2d", "1/3", "2/3", 0.5]], "relaxed_in": "r²SCAN", "starting_structure": "a calculated one from the Alexandria database"}, "ground_state": {"method": "r²SCAN", "program": "our DFT code", "energy_above_hull_meV_per_atom": 79, "magnetic_order": "none"}, "notes_on_the_results": {"notes": ["Within 1.5 eV of the Fermi level the density of states, per eV and atom and averaged over about 0.1 eV, is highest (0.81) at +0.90 eV. Within 1.5 eV of the Fermi level it is lowest (0.26) at −1.10 eV."]}, "run_times": {"this_property": ["Our DFT code, r²SCAN single point with density of states (9 atoms, 324 k-points, 1,600-point k-mesh for the density of states): 19 s on 16 vCPUs (AMD EPYC)."]}}